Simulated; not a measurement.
{"film": "amorphous In–Ga–Sn oxide (In:Ga:Sn = 4:1:1)", "defect": "one H in an oxygen vacancy", "series": "Single H atoms in oxygen vacancies in amorphous In–Ga–Sn oxide (In:Ga:Sn = 4:1:1), from site to site", "method": "Plane-wave PAW DFT in our DFT code, at the one k-point (¼, ¼, ¼) and at the film's own fixed lattice. r²SCAN found the structures, with the middle of a smooth cutoff at 330 eV in the searches and then at 540 eV. HSE06, DD-PBE0 and HISS are single points at those structures, at 510 eV. DD-PBE0 has 1/ε∞ = 0.254 of exact exchange, by the film's calculated ε∞, and HISS is a double range-separated hybrid. An even number of electrons was relaxed without spin, and then tested for a lower magnetic state in r²SCAN, but in the hybrids only at saddles with a narrow gap. \"HSE06, relaxed\" is no single point, but has each structure converged again in HSE06. At each charge DFT relaxed starting structures about the site, and for a full shell that stayed there a learned potential proposed more. The lowest form at the site was taken, which needn't be the lowest in the cell. Where hops were searched, it then settled, step by step, into any lower minimum that it reaches with its electrons kept, either over less than 0.2 eV or, if that minimum is no hop away, by a way no higher than its lowest hop. Values are for the settled form unless they say otherwise. Only forms with the H on metal were searched, and a hydroxyl beside trapped electrons may lie lower, as one did by 1.1 eV in r²SCAN in a cell of amorphous SnO₂. Further electrons count as the defect's if a metal within 4.2 Å of the H has a good share of them, so their trap may be a new bond beside it. Some starts at −1 moved metals, an O or the H by 1 to 3 Å to make room for one, and how fast such a form arises is unknown. The learned potential followed up only the first round of those starts, and only where that gave a new or lower form. A formation energy has the Fermi level at the conduction edge, counts O from ½O₂ and H from ½H₂ at rest, and has Kumagai and Oba's correction for a charge's images. A level (q/q′) is the Fermi level at which those charges tie. Levels are counted from the same method's conduction edge in the perfect cell, with its atoms at rest, so a negative one is in the gap and a positive one in the band. That edge is at Γ, from a 2×2×2 mesh. Electrons that spread over more than a quarter of the atoms are the band's, and give no value. Atoms' shares and charges, lengths and harmonic wavenumbers are r²SCAN's. A free energy adds the ideal gas and three modes for each atom that comes or goes, and no other change in the film's vibrations or edges. To see whether the glass itself had relaxed, each full shell's form was undone, with any missing O put back in the best of up to 25 holes. A form one hop away wasn't, and may include such a gain. It's the end of one of the lowest few hops, and others may end lower. A metal counts as bonded to O and to H within 2.65 and 2.45 Å for In, 2.35 and 2.2 Å for Ga and 2.6 and 2.35 Å for Sn. A bond to O is broken or made if it passes that by 0.15 Å on both sides. Coordinates are in Å from the O, the vacant site, the H or the middle of two H.", "film's_making": "The film is modelled by 6 cubic and periodic cells of 155 atoms, with no surface and no hydrogen of their own. They're fully oxidised (In at +3, Ga at +3, Sn at +4), so no cation dopes them, and they have no carriers. A learned potential cooled each from a melt, at 30 K/ps from 1,900 to 700 K, at no pressure. Its cations began mixed at random, and cells so small can't show whether they would separate. r²SCAN relaxed the cells to zero pressure, though a cube keeps a shear stress, mostly of 1 to 2 GPa, and aged them: it put a vacancy (neutral, and +2) or a proton at each O, or a hydride beside each metal atom, relaxed, undid that and relaxed again, and kept forms that were over 0.04 eV lower with no O–O or metal–metal bond. A wider search can still find lower ones. A sputtered or ALD film isn't made so, and its structure may differ.", "known_errors": "A random sample of defects was repeated, across some tens of amorphous oxides of In or Sn with various other cations. At the same structures, 34 r²SCAN levels differed in VASP by 0.03 eV, and 70 formation energies by 0.05 (root mean squares; 2 and 4% of the gap). From each method's conduction edge, 136 levels lay on average 0.53 eV higher in r²SCAN than in the RPA with G₀W₀'s edge, and 0.38 higher in HSE06 (20 and 14% of G₀W₀'s gap). DD-PBE0's and HISS's differed from the RPA's by 2 and 4% of it (root mean squares), though their gaps are 19 and 23% wider. None of those was a one-electron level, or that of a hydroxyl's own search. The following tests are of the same methods in amorphous In–Ga–Zn oxides, and not in this film. At 34 sites r²SCAN's search was repeated with twice the effort and another seed. Of their 60 forms, 49 kept their energy within 0.05 eV. Seven came out lower, by up to 0.4 eV (about 30% of r²SCAN's gap), and four higher, by up to 0.75. Forms in five compositions were relaxed again in cells eight times as large, in r²SCAN at the lower cutoff and with no new search. Some bare vacancies then gave their electrons to the band, and fell by 0.4 to 1.5 eV (30% of r²SCAN's gap or more), so the small cell can hold forms that a film wouldn't. They were all three neutral ones whose filled level lay within 0.3 eV of the conduction edge, three of 13 from there to 0.7, and seven of nine at +1 within 0.6, but none of 13 deeper forms. With electrons kept at the defect, 39 levels moved by 0.05 eV (root mean square; 4% of that gap), and 81 formation energies by 0.06, but 20 others, in which more than five atoms move over 0.5 Å, by 0.18 (15%). Those tests were made before starts that rearrange the film were added at −1. With about twice the starts, that form's energy then stayed within 0.05 eV at 11 of 16 sites, fell at two, by up to 0.7 eV (about half of r²SCAN's gap), and rose at three, by up to 0.5. In cells eight times as large, 20 forms with two electrons trapped beside one H were relaxed again too. Five of the nine whose filled level lay over r²SCAN's conduction edge or within 0.3 eV of it gave them to the band, but none of 11 deeper ones. With their electrons kept, their levels moved by 0.05 eV (root mean square; 3% of r²SCAN's gap).", "lab_check": "Nothing that this method gives for defects in this film has been checked against measurements. Against six measured amorphous oxides with Sn or Mg, HSE06's gaps were on average 31% too narrow, and HISS's and DD-PBE0's 12 and 15% off (root mean squares). What follows is of the same method in oxides of In, Ga and Zn alone. We found no measured thermodynamic level or formation energy of this defect in an amorphous film, so those and their trends with composition are unchecked. In crystalline ZnO, r²SCAN makes H on an O site a shallow donor, as is observed. Five of hydrogen's harmonic wavenumbers in crystalline ZnO and In₂O₃ were 5.3% from measured ones in r²SCAN (root mean square, with the stretches' anharmonicity taken out), which just misses our bar of 5%. This defect's two were 8% low and 5% high. HSE06's gap of amorphous InGaZnO₄ is 21% under measured ones, and DD-PBE0's and HISS's are 8 to 9% over.", "cell": {"atoms": "In40 Ga10 Sn10 O95", "side_Å": 12.58, "film's_density_g/cm³": 6.61}, "site": "cell 1, site 62 (In4), an O that was chosen at random, apart from its cell's others", "that_O_in_the_perfect_film": {"its_metals_(and_how_many_O_each_has)": "In at 2.11 Å (5 O), In at 2.20 Å (6 O), In at 2.33 Å (6 O), In at 2.34 Å (6 O)", "Bader_charge_e": -1.29, "electron's_potential_energy_over_the_mean_at_O_eV": 0.28, "atoms_within_3.5_Å_xyz": "O 0.00 0.00 0.00; In -0.45 2.06 0.17; In 0.47 -0.57 -2.07; In 2.25 -0.01 0.59; In -0.74 -1.33 1.79; O 1.65 1.97 0.76; O 1.48 -1.88 1.32; O -1.72 -0.25 -2.19; O -2.61 -0.56 1.17; O 2.52 -0.51 -1.52; O 0.24 -2.65 -1.62; O -2.57 1.78 -0.47; O -1.04 0.40 3.10; Sn -3.25 -0.29 -0.67"}, "cell's_gap_eV": {"r²SCAN": 1.23, "HSE06": 2.22, "DD-PBE0": 2.95, "HISS": 3.2, "HSE06, relaxed": 2.28}, "calculated_static_permittivity_in_the_correction": 15.8, "charges": [{"charge": "+1", "starting_structures": "25", "hydrogen_is": "H on metal", "hydrogen": [{"nearest_O_Å": 2.422, "its_metals": "In at 1.83 Å (4 O), In at 1.95 Å (5 O)", "Bader_charge_e": -0.44}], "from_the_chosen_site_Å": 0.98, "film's_change": {"furthest_move": "O by 0.62 Å", "move_over_0.5_Å": "1 O", "bonds_broken": "1 In–O"}, "atoms_within_3.5_Å_xyz": "H 0.00 0.00 0.00; In -0.47 1.60 0.74; In 0.52 -1.19 -1.45; O -1.71 -0.94 -1.44; O 1.60 1.30 1.46; In 2.37 -0.61 1.35; O -2.57 1.14 0.25; O 2.52 -1.11 -0.76; O 1.06 -2.22 1.77; O 1.12 0.39 -2.89; O -2.49 -1.18 1.88; Sn -3.22 -0.94 0.08; O 0.21 -3.24 -0.89; O 0.39 3.36 -0.01; In -2.65 0.92 -2.08", "H's_wavenumbers_cm⁻¹": [1612, 807, 484], "formation_energy_eV": {"r²SCAN": 2.21, "HSE06": 2.06, "DD-PBE0": 2.38, "HISS": 2.6, "HSE06, relaxed": 2.08}, "of_which_the_images'_correction_in_r²SCAN_eV": 0.07, "to_add_for_a_free_energy_eV": {"for its O, against 0.2 bar of O₂": {"100 °C": -0.38}, "for its H, against 0.05 bar of H₂": {"100 °C": 0.29}, "note": "Those two gases can't be in equilibrium together. In H₂, water sets a far lower potential for O, which wasn't calculated."}}, {"charge": "0", "starting_structures": "10, of which 9 gave electrons to the conduction band", "hydrogen_is": "H on metal", "hydrogen": [{"nearest_O_Å": 2.617, "its_metals": "In at 1.85 Å (4 O), In at 2.02 Å (4 O)", "Bader_charge_e": -0.46}], "trapped_electrons": {"of_the_highest_filled_level": "Sn with 5 O has 26% (and gains 0.51 e)"}, "has_settled_at_another_O_site": {"its_metals_(and_how_many_O_each_has)": "Sn at 1.96 Å (6 O), In at 2.07 Å (6 O), In at 2.19 Å (5 O)", "Bader_charge_e": -1.29, "electron's_potential_energy_over_the_mean_at_O_eV": 0.49}, "from_the_chosen_site_Å": 1.28, "film's_change": {"furthest_move": "O by 3.19 Å", "move_over_0.5_Å": "2 O", "bonds_broken": "3 In–O and 1 Sn–O", "bonds_made": "2 In–O and 1 Ga–O"}, "trapped_electrons'_Kohn–Sham_level_eV": {"r²SCAN": 0.28, "HSE06": -0.1, "DD-PBE0": -0.76, "HISS": -0.6}, "formation_energy_eV": {"r²SCAN": 4.46, "HSE06": 4.35, "DD-PBE0": 4.38, "HISS": 4.76}}, {"charge": "−1", "starting_structures": "114, of which 75 gave electrons to the conduction band, 6 trapped their charge elsewhere in the film and 4 went to another place or bonding", "hydrogen_is": "H on metal", "hydrogen": [{"nearest_O_Å": 2.548, "its_metals": "In at 1.96 Å (5 O), In at 2.13 Å (6 O)", "Bader_charge_e": -0.51}], "trapped_electrons": {"of_the_highest_filled_level": "Sn with 5 O has 16% (and gains 0.69 e), In with 5 O has 14% (and gains 0.40 e)", "closest_of_those_metals": "Sn–In at 2.73 Å, against 3.02 in the perfect film"}, "from_the_chosen_site_Å": 0.31, "film's_change": {"furthest_move": "O by 1.73 Å", "move_over_0.5_Å": "3 O", "bonds_broken": "1 In–O and 1 Sn–O", "bonds_made": "2 In–O"}, "atoms_within_3.5_Å_xyz": "H 0.00 0.00 0.00; In -0.36 1.92 0.15; In 0.52 -0.57 -1.99; In 2.39 -0.23 0.80; O 1.68 1.71 0.87; O -0.26 1.66 -2.07; O -1.71 -0.53 -2.00; O 1.33 -1.96 1.46; O -2.47 -0.79 1.31; O 2.53 -0.65 -1.32; O -2.52 1.59 -0.22; In -0.84 -1.74 2.29; O 0.24 -2.69 -1.38; Sn -3.17 -0.43 -0.51; O -0.89 0.19 3.28; O -0.53 2.66 2.17", "H's_wavenumbers_cm⁻¹": [1125, 888, 738], "trapped_electrons'_Kohn–Sham_level_eV": {"r²SCAN": -0.04, "HSE06": -0.61, "DD-PBE0": -1.29, "HISS": -1.21, "HSE06, relaxed": -0.67}, "formation_energy_eV": {"r²SCAN": 4.12, "HSE06": 3.64, "DD-PBE0": 3.33, "HISS": 3.45, "HSE06, relaxed": 3.58}, "of_which_the_images'_correction_in_r²SCAN_eV": 0.08, "to_add_for_a_free_energy_eV": {"for its O, against 0.2 bar of O₂": {"100 °C": -0.38}, "for its H, against 0.05 bar of H₂": {"100 °C": 0.29}, "note": "Those two gases can't be in equilibrium together. In H₂, water sets a far lower potential for O, which wasn't calculated."}}], "level_(+1/−1)_from_the_conduction_edge_eV": {"r²SCAN": 0.95, "HSE06": 0.79, "DD-PBE0": 0.47, "HISS": 0.43, "HSE06, relaxed": 0.75}, "stable_charge_at_the_conduction_edge,_before_any_hop": {"r²SCAN": "+1", "HSE06": "+1", "DD-PBE0": "+1", "HISS": "+1", "HSE06, relaxed": "+1"}, "those_methods_agree_on_it": true, "formation_energy_of_this_site's_vacancy_with_no_H,_before_any_settling_elsewhere,_by_charge_eV": {"+2": {"r²SCAN": 1.92, "HSE06": 1.91, "DD-PBE0": 2.56, "HISS": 2.9, "HSE06, relaxed": 1.97}, "0": {"r²SCAN": 2.95, "HSE06": 2.74, "DD-PBE0": 2.79, "HISS": 3.29, "HSE06, relaxed": 2.69}}, "energy_of_filling_it_from_H₂,_for_each_H,_with_electrons_at_the_conduction_edge_eV": {"from charge 0 to +1": {"r²SCAN": -0.74, "HSE06": -0.68, "DD-PBE0": -0.41, "HISS": -0.69, "HSE06, relaxed": -0.61}, "from charge +2 to +1": {"r²SCAN": 0.29, "HSE06": 0.15, "DD-PBE0": -0.17, "HISS": -0.31, "HSE06, relaxed": 0.11}}, "notes": ["At charge 0, in relaxed HSE06, the electrons lie in the conduction band, so there is no value.", "At charge 0, in r²SCAN, HSE06 and HISS, the highest filled level lies over the conduction edge or within 0.6 eV of it, so in a larger cell the band may take its electrons.", "At charge 0, the program warns of gap_may_close in relaxed HSE06.", "At charge 0, relaxing in HSE06 led to another structure, with a move of 1.5 Å, so that has no value.", "At charge −1, in r²SCAN, the highest filled level lies over the conduction edge or within 0.3 eV of it, so in a larger cell the band may take its electrons."], "note_on_the_runs": "A run of rough relaxations has up to four, with the time of all and the steps of the longest.", "run_times": ["rough r²SCAN relaxations of a search, in our DFT code, 60 runs (155 atoms): 70 to 2,009 s each on 4 vCPUs (AMD EPYC, AMD EPYC 9755, Intel Xeon).", "relaxations with a learned potential, and not DFT, 2 runs (155 atoms): 6 to 7 s each on one shared H100.", "r²SCAN relaxation and single point, in our DFT code, 5 runs (155 atoms): 159 to 730 s each on 8 vCPUs (AMD EPYC, AMD EPYC 9755, Intel Xeon).", "single points in HSE06, DD-PBE0, HISS, with the search for lower states, in our DFT code, 5 runs (155 atoms): 38 to 160 s each on one H100.", "HSE06 relaxation and single point, in our DFT code, 5 runs (155 atoms): 22 to 60 s each on one H100.", "r²SCAN force constants by finite differences, in our DFT code, 3 runs (155 atoms): 167 to 461 s each on 8 vCPUs (AMD EPYC, AMD EPYC 9755, Intel Xeon).", "the molecule O₂ in each method, in our DFT code (2 atoms): 59 s on one H200.", "the molecule H₂ in each method, in our DFT code (2 atoms): 42 s on one H200.", "single points in r²SCAN, HSE06, DD-PBE0, HISS, with the search for lower states, in our DFT code (155 atoms): 106 s on one H100.", "single points in HSE06, with the search for lower states, in our DFT code (155 atoms): 34 s on one H100."]}